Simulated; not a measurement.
{"formula": "Mg5Ag4Al4", "space_group": "I4/m", "property": "orbital make-up of the electronic states", "method": {"name": "r²SCAN, with Löwdin's projections of the states", "program": "our DFT code", "known_error": "In our tests on 61 crystals, our DFT code and VASP agreed within 0.05 eV on a centre and 1 point on a share nine times in ten, but another choice of orbitals often changes a share by 10 to 60% of itself, and typically moves a centre by 0.1 eV, or by 0.3 for an early metal's d and 0.7 for a metal's p."}, "notes": ["Our DFT code projects the states on free atoms' orbitals, made orthogonal by Löwdin's method, and our own script averages over energy, so counts and shares are approximate.", "A shell's centre is the mean energy of the middle 80% of its filled states, over all its element's atoms, and its marks are the means around their 10% and 90% points. Its count includes its share of the bonds, so a formally empty shell has one too.", "Energies are from the Fermi level, and states are counted down to −12 eV, or −17 for Al 3p. A shell may have gaps between its marks, so its centre is a mean and needn't be a level. Weight in a distant band can pull a mark far out, and the centre too.", "Densities of states are of both spins, and are converged to about 5%, except beside narrow peaks and in dips. Those at the Fermi level are averaged over about 0.1 eV, so beside a steep edge they take in its tail."], "caution": "Some of these results are doubtful; see the notes after them.", "structure": {"cell": {"a": 11.119, "c": 3.953}, "sites": [["Mg", "2a", 0, 0, 0], ["Mg", "8h", 0.2934, 0.3654, 0], ["Ag", "8h", 0.0553, 0.2394, 0], ["Al", "8h", 0.1022, 0.5769, 0]], "relaxed_in": "r²SCAN", "starting_structure": "a calculated one from the Alexandria database"}, "values": {"filled_shells": {"Ag 4d": {"electrons_per_atom": 9.8, "centre_eV": -5.88, "lower_mark_eV": -6.4, "upper_mark_eV": -5.1}, "Al 3p": {"electrons_per_atom": 2.6, "centre_eV": -3.78, "lower_mark_eV": -7.6, "upper_mark_eV": -0.7}}, "states_at_the_fermi_level_per_eV_per_atom": 0.32, "mean_states_per_eV_per_atom_in_ranges_from_the_fermi_level": {"−1.5 to 0 eV": 0.33, "−0.3 to 0 eV": 0.3, "0 to 0.3 eV": 0.3, "0 to 1.5 eV": 0.34}, "shares_at_the_fermi_level_percent": {"Al 3p": 34, "Ag 4d": 4, "the rest": 62}, "states_at_the_fermi_level_per_eV_per_atom_of_its_element": {"Ag 4d": 0.042, "Al 3p": 0.35}}, "ground_state": {"method": "r²SCAN", "program": "our DFT code", "energy_above_hull_meV_per_atom": 76, "magnetic_order": "none"}, "notes_on_the_results": {"notes": ["Within 1.5 eV of the Fermi level the density of states, per eV and atom and averaged over about 0.1 eV, is highest (0.43) at +1.40 eV. Within 1.5 eV of the Fermi level it is lowest (0.26) at −1.00 eV.", "The rest of the states lies in shells that aren't named, such as most elements' outer s, or in no orbital, as between the atoms. At the Fermi level it is so large that the named shells are a poor description. Most metals' empty p shells aren't projected on, so their neighbours' counts and shares take in part of that weight."]}, "run_times": {"this_property": ["Our DFT code, r²SCAN single point with density of states (13 atoms, 10×10×10 k-mesh, 18×18×18 k-mesh for the density of states): 62 s on 16 vCPUs (AMD EPYC)."]}}